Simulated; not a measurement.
{"formula": "KCu2H3S2O10", "space_group": "C2/m", "property": "Bader charges", "method": {"name": "r²SCAN+U (U = 3 eV on Cu), with Bader's analysis of the density", "program": "our DFT code", "known_error": "In our tests on over 100 crystals, our DFT code's and VASP's mean charges of an element differed by 0.01 e in the median, and by about 0.3 e at most, in perchlorates, where our DFT code's match a calculation with all the electrons."}, "notes": ["Sites are numbered by element in the order of the structure's list, and are given only where an element's atoms differ by 0.05 e or more.", "A Bader charge is not an oxidation state: in a salt it's usually smaller, and in an alloy it also counts how the atoms share the space.", "Our own script averages the atoms' charges, and gives any maximum of the density on a bond between two like atoms of a non-metal or metalloid to those atoms.", "The remaining notes are on the crystal's structure and ground state.", "In our tests on ten oxides and oxychlorides of divalent Cu, the gap in r²SCAN with a U missed measured ones by 0.4 eV on average, and was from 1.0 too narrow to 0.4 too wide.", "r²SCAN+U can choose the wrong magnetic order, or give one to a crystal that really has none."], "values": {"mean_charges_e": {"K": 0.89, "Cu": 1.33, "H": 0.65, "S": 4.08, "O": -1.37}, "charges_of_unlike_sites_e": {"O1": -1.2, "O2": -1.42, "O3": -1.43, "O4": -1.39}, "mean_basin_volumes_Å3": {"K": 18.0, "Cu": 9.2, "H": 1.6, "S": 3.4, "O": 14.2}}, "structure": {"cell": {"a": 8.933, "b": 6.257, "c": 7.679, "beta": 117.8}, "sites": [["K", "2a", 0, 0, 0], ["Cu", "4f", 0.25, 0.25, 0.5], ["H", "2c", 0, 0, 0.5], ["H", "4i", 0.2007, 0, 0.7159], ["S", "4i", 0.4206, 0, 0.212], ["O", "4i", 0.153, 0, 0.5725], ["O", "4i", 0.3135, 0, 1], ["O", "4i", 0.3167, 0, 0.3163], ["O", "8j", 0.03, 0.3044, 0.2702]], "relaxed_in": "r²SCAN+U (U = 3 eV on Cu)", "starting_structure": "a calculated one from the Materials Cloud three-dimensional crystals database, as copied in the data set Massive Atomic Diversity"}, "ground_state": {"method": "r²SCAN+U", "program": "our DFT code", "energy_above_hull_meV_per_atom": 0, "magnetic_order": "antiferromagnetic"}, "run_times": {"this_property": ["Our DFT code, r²SCAN+U single point with Bader charges (18 atoms, 245 k-points, spin-polarised): 47 s on 16 vCPUs (AMD EPYC)."]}}